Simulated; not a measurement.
{"formula": "RbKAsCl6", "space_group": "P312", "property": "electric field gradients and quadrupole couplings", "method": {"name": "r²SCAN+rVV10", "program": "dft", "known_error": "In our tests on 74 crystals, none a known magnet or with a U, 83 quadrupole couplings lay typically 10% from the measured ones, but small ones can be far off, and in four salts with nearly degenerate d orbitals Fe's Mössbauer splittings were mostly 1.6 to 3 times too large."}, "notes": ["The gradients are for atoms at rest. Vzz is the tensor's principal value of largest size. A coupling is the size of eQVzz/h, for the isotope's tabulated quadrupole moment Q (Stone, IAEA, INDC(NDS)-0833, 2021).", "The gradients are those of the magnetic state, whose order, uneven filling of the orbitals or slight distortion can give a site a gradient or an asymmetry that the structure's symmetry forbids. Where it makes a site's atoms differ, the largest is given. An NQR line leaves out the hyperfine field of that order, which would split it.", "The remaining notes are on the crystal's structure and ground state.", "r²SCAN+rVV10 can choose the wrong magnetic order, or give one to a crystal that really has none."], "caution": "The crystal's structure or ground state is in some doubt; see the notes after the results.", "structure": {"cell": {"a": 7.353, "c": 6.29}, "sites": [["Rb", "1a", 0, 0, 0], ["K", "1d", "1/3", "2/3", 0.5], ["As", "1f", "2/3", "1/3", 0.5], ["Cl", "6l", 0.4041, 0.0685, 0.7206]], "relaxed_in": "r²SCAN+rVV10", "starting_structure": "a calculated one from the Alexandria database"}, "values": {"sites": {"Rb": {"Vzz_1e21_V_per_m2": -0.059, "asymmetry": 0.0, "isotope": "87Rb", "quadrupole_coupling_size_MHz": 0.191, "highest_NQR_line_MHz": 0.095}, "K": {"Vzz_1e21_V_per_m2": 1.73, "asymmetry": 0.0, "isotope": "39K", "quadrupole_coupling_size_MHz": 2.52, "highest_NQR_line_MHz": 1.26}, "As": {"Vzz_1e21_V_per_m2": 0.089, "asymmetry": 0.0, "isotope": "75As", "quadrupole_coupling_size_MHz": 0.67, "highest_NQR_line_MHz": 0.335}, "Cl": {"Vzz_1e21_V_per_m2": 22.2, "asymmetry": 0.09, "Vzz_axis": "towards a neighbouring As", "isotope": "35Cl", "quadrupole_coupling_size_MHz": 43.9, "highest_NQR_line_MHz": 22.0}}}, "ground_state": {"method": "r²SCAN+rVV10", "program": "dft", "energy_above_hull_meV_per_atom": 117, "magnetic_order": "antiferromagnetic", "kind_of_order_is_decided_in_this_method": false}, "notes_on_the_results": {"notes": ["Among the atoms of Cl, Vzz lies along 6 different directions.", "By Löwdin's projections, Cl's p orbital along the axis of Vzz holds 1.55 electrons, and the two across it 1.96 each on average. These counts move charge from anions to cations, so they compare only between sites with like neighbours, and to about 0.03 electron. In our tests such counts followed large changes of a gradient, but not always those of about 10%.", "The remaining notes are on the crystal's structure and ground state.", "The magnetic order is undecided, since the lowest states are too close to rank with confidence.", "The gap depends on the order: in r²SCAN+rVV10 and on the same k-points, another state, with a net moment of 1.0 μB per formula unit, has a gap that is 0.29 eV narrower.", "In r²SCAN+rVV10, a gap as narrow as this crystal's is often half the real one, or less."]}, "run_times": {"this_property": ["r²SCAN+rVV10 single point with electric field gradients (18 atoms, 75 k-points, spin-polarised): 51 s on 16 vCPUs (Intel Xeon).", "r²SCAN+rVV10 single point (18 atoms, 75 k-points, spin-polarised): 72 s on 16 vCPUs (Intel Xeon).", "Together these used 33 vCPU-minutes."]}}